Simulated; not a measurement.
{"formula": "TlAgScBr6", "space_group": "C2", "property": "refractive index and optical absorption", "method": {"name": "r²SCAN+rVV10 by independent particles, moved to HSE06's gap, without excitons, local fields, phonons or spin–orbit coupling", "program": "dft", "known_error": "We have no test on magnets, and in our tests on 54 other crystals with direct gaps over 1.2 eV, it missed the refractive index measured below the gap by 3% on average."}, "notes": ["The onsets share the error of HSE06's gap. We have no test on such magnets, and in our tests on 44 magnetic insulators of 3d metals HSE06 missed the measured gap by 0.7 eV on average.", "The remaining notes are on the crystal's structure and ground state.", "r²SCAN+rVV10 can choose the wrong magnetic order, or give one to a crystal that really has none."], "caution": "Some of these results are doubtful; see the notes after them.", "structure": {"cell": {"a": 7.268, "b": 11.645, "c": 6.813, "beta": 94.7}, "sites": [["Tl", "2a", 0, 0, 0], ["Ag", "2b", 0, 0.3236, 0.5], ["Sc", "2b", 0, 0.6678, 0.5], ["Br", "4c", 0.1245, 0.4907, 0.7321], ["Br", "4c", 0.1741, 0.8041, 0.7495], ["Br", "4c", 0.2001, 0.1684, 0.7035]], "relaxed_in": "r²SCAN+rVV10", "starting_structure": "a calculated one from the Alexandria database"}, "values": {"refractive_index_at_long_wavelengths": 3.02, "electronic_permittivity": 9.14, "refractive_index_at_589_nm": 1.96, "refractive_index_at_589_nm_by_polarisation": {"at 36° from a": 1.86, "along b": 2.15, "at 32° from c": 1.95}, "birefringence_at_long_wavelengths": 1.353, "birefringence_at_589_nm": 0.283, "abbe_number": null, "onset_of_direct_absorption_at_1_per_μm_eV": 0.79, "onset_above_band_gap_eV": 0.08, "onset_of_direct_absorption_at_10_per_μm_eV": 0.79, "direct_absorption_at_589_nm_per_μm": 13, "efficiency_of_an_ideal_solar_cell_0.5_μm_thick_by_direct_absorption_percent": 21.8}, "ground_state": {"method": "r²SCAN+rVV10", "program": "dft", "energy_above_hull_meV_per_atom": 63, "magnetic_order": "antiferromagnetic"}, "notes_on_the_results": {"notes": ["Every transition is moved up by 0.46 eV, which makes the least direct gap 0.79 eV, as in HSE06. The band gap in HSE06 is 0.71 eV, and without phonons nothing is absorbed between the two.", "The transition across r²SCAN+rVV10's least direct gap is weak: its Kane energy 2|p|²/m is 0.10 eV, as a mean over polarisations. No transition at that point up to 3.0 eV higher has a mean Kane energy of 1 eV. But absorption is strong just above that gap, so the transition across the least direct gap doesn't describe the edge.", "Up to 8 eV, the mean ε₂, smoothed by 0.1 eV, has peaks of 17 at 0.8 eV, 3.1 at 4.9 eV and 5.1 at 6.4 eV.", "Light of 589 nm lies above the direct gap, so the index there is the real part of a complex one, which we haven't tested and which can change fast with the wavelength. The mean index rises by 0.0282 from 656 to 486 nm, for an Abbe number of 34.1, which doesn't count, since the crystal absorbs at or near those wavelengths.", "Sunlight (AM1.5G) offers 60.2 mA/cm² above the band gap of 0.71 eV, of which a film 500 nm thick on a mirror, with no reflection at its front, absorbs 55.1 by direct transitions. With only the radiative loss of a perfect absorber with that gap, a film's efficiency would be 21.8%. That is as uncertain as the absorption near the edge.", "The shift exceeds the gap that it corrects, so the strength of the absorption near the edge is uncertain. Where that absorption is strong, the index is uncertain too, even at long wavelengths. In a magnet one shift for all transitions is crude, and those within an ion's own shell, which colour many such crystals, are missing. If p, d or f levels of Tl form a band edge, spin–orbit coupling mixes them, which can brighten a weak or forbidden transition, though not one that parity forbids.", "The remaining notes are on the crystal's structure and ground state.", "In r²SCAN+rVV10, a gap as narrow as this crystal's is often half the real one, or less."]}, "run_times": {"this_property": ["HSE06 single point with band energies, 2 runs (18 atoms, 18 k-points, spin-polarised): 65 s (bands at 11 k-points) and 68 s (bands at 5 k-points) on 32 vCPUs (Intel Xeon).", "PBEsol+U single point (18 atoms, 9 k-points, spin-polarised): 15 s on 4 vCPUs (Intel Xeon).", "HSE06 single point (18 atoms, 18 k-points, spin-polarised): 30 s on 32 vCPUs (Intel Xeon).", "r²SCAN+rVV10 single point with independent-particle optics (18 atoms, 180 k-points, 195 bands, k·p interpolation between the k-points, spin-polarised): 6.5 min on 16 vCPUs (Intel Xeon).", "r²SCAN+rVV10 single point with independent-particle optics (18 atoms, 180 k-points, 1 k-point for the optics, 34 empty bands, spin-polarised): 48 s on 16 vCPUs (AMD EPYC).", "Together these used 3.4 vCPU-hours."]}}